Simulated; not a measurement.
{"formula": "CuSbSe2", "space_group": "Pm", "property": "one free layer's structure and bands, and the energy to peel it off the crystal", "method": {"name": "r²SCAN+rVV10", "program": "dft", "known_error": "In our tests its exfoliation energies lay within the wide scatter of measurements for three crystals and 35% under the one measurement for a fourth, the gaps of 11 monolayers were on average a fifth narrower than tunnelling spectra give on a substrate (which itself narrows them), and the ionisation energies of three dichalcogenides were within 0.15 eV of the usual values on a substrate, so that with the narrow gaps their affinities came out 0.4 to 0.6 eV too large, while wide-gap BN's ionisation energy was 1.5 eV too small."}, "notes": ["Energies are for each Å² that the layer has in the crystal.", "A layer's two faces differ, and the crystal's layers all point one way, so the free layer's energy includes that of the field across it, which the crystal lacks.", "X lies along the layer's a, and Y along its b.", "The layer is polar, so its ionisation energies and affinities are for its lower face and then its upper one, by the heights in its structure.", "The layer's values leave out spin–orbit coupling, which can narrow a gap by several tenths of an eV, and move its edges, where they have Sb states.", "The layer was relaxed with about 14 Å of vacuum between its images, keeping its symmetry, and wasn't tested for distortions or unstable vibrations. Its cell is converged to about 0.3% by its stress, with any steps made between relaxations in fixed cells.", "The space group and the ground state are the bulk crystal's, as are the sizes of the errors in the later notes, though their warnings about the method hold for the layer too.", "The remaining notes are on the crystal's structure and ground state.", "r²SCAN+rVV10 puts Cu's and Ag's filled d levels too high, so such a compound's gap is typically 0.6 to 1.1 eV too narrow, and can close."], "caution": "Some of these results are doubtful; see the notes after them.", "values": {"exfoliation_energy_meV_per_Å2": 24.5, "exfoliation_energy_meV_per_atom": 166, "layer_band_gap_eV": 0.59, "layer_gap_is_direct": null, "layer_least_direct_gap_eV": 0.64, "layer_least_direct_gap_at": "Γ", "layer_ionisation_energy_eV": [4.02, 5.08], "layer_electron_affinity_eV": [3.43, 4.49], "layer_step_in_vacuum_level_eV": 1.06, "layer_magnetic_order": "none", "layer_thickness_between_outermost_nuclei_Å": 1.41, "layer_strain_when_freed_percent": {"least": -1.8, "greatest": -1.6}, "layer_spacing_in_the_crystal_Å": 3.7, "shortest_contact_between_layers_Å": 3.23}, "structure": {"free_layer": {"layer_group_in_its_standard_setting": "pm11", "cell": {"a": 3.988, "b": 6.569, "gamma": 90.0}, "columns": ["element", "x", "y", "height_Å"], "atoms": [["Cu", 0.0, 0.0862, 0.189], ["Sb", 0.5, 0.5911, -0.705], ["Se", 0.5, 0.9223, 0.567], ["Se", 0.0, 0.4298, 0.705]], "relaxed_in": "r²SCAN+rVV10"}, "bulk_crystal": {"cell": {"a": 4.221, "b": 4.059, "c": 5.933, "beta": 99.76}, "sites": [["Cu", "1a", 0, 0, 0], ["Sb", "1b", 0.3114, 0.5, 0.5422], ["Se", "1a", 0.7413, 0, 0.6155], ["Se", "1b", 0.2593, 0.5, 0.1094]], "relaxed_in": "r²SCAN+rVV10", "starting_structure": "a calculated one from the Alexandria database"}}, "ground_state": {"method": "r²SCAN+rVV10", "program": "dft", "energy_above_hull_meV_per_atom": 90, "magnetic_order": "none"}, "notes_on_the_results": {"notes": ["The layer's gap comes out indirect, with its valence top at Γ and its conduction bottom at Y, but by under 0.1 eV, too little for the method to settle.", "The layer's gap in HSE06 isn't given, since that is set up only for a layer with a gap of its own whose two faces' vacuum levels differ by under 0.5 eV.", "In the DFT code's r²SCAN+rVV10, with no dipole correction, the layer's gap is 0.59 eV with spin–orbit coupling and 0.59 eV without. Without the dipole correction, the field of the layer's images can move both these results, so neither can be set against the 0.59 eV that it has with that correction.", "The gap with spin–orbit coupling isn't given as a value, since its run lacks a dipole correction.", "The shortest contact between the crystal's layers is Sb–Se, which may be partly a chemical bond, unlike those in the van der Waals crystals of our tests.", "The remaining notes are on the crystal's structure and ground state.", "The crystal lies 90 meV per atom above another structure of this formula, one from the Materials Project in space group Pnma."]}, "run_times": {"this_property": ["r²SCAN+rVV10 single point, 10 runs (4 atoms, 2,268 k-points): 10 to 56 s each on 16 vCPUs, summing to 4.3 min.", "r²SCAN+rVV10 single point, 3 runs (4 atoms): from 12 s (30 k-points) to 27 s (126 k-points, cell with vacuum) on 4 vCPUs (Intel Xeon), summing to 56 s.", "r²SCAN+rVV10 relaxation in a fixed cell, 4 runs (4 atoms, 126 k-points, cell with vacuum): from 7 s (4 steps) to 15 s (7 steps) on 16 vCPUs (AMD EPYC), summing to 38 s.", "r²SCAN+rVV10 single point with band energies, 2 runs (4 atoms, 40 k-points, bands at 108 k-points, cell with vacuum): 5 to 9 s each on 16 vCPUs (AMD EPYC).", "r²SCAN+rVV10 single point with band energies, 2 runs (4 atoms, 40 k-points, bands at 22 k-points, cell with vacuum): 8 to 21 s each on 4 vCPUs.", "r²SCAN+rVV10+SOC single point with band energies (4 atoms, 30 k-points, bands at 11 k-points): 6 s on 16 vCPUs (AMD EPYC).", "Together these used 90 vCPU-minutes."]}}